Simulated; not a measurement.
{"property": "capture of carriers at a defect's level", "host": "wurtzite AlN", "formula": "AlN", "space_group": "P6_3mc", "defect": "Ge on a site of Al next to Zr on a site of Al", "symbol": "Ge_Al–Zr_Al", "level": "(0/-1)", "series": ["Capture at the levels of Ge_Al–Zr_Al in wurtzite AlN", "Capture at the (0/-1) level of Ge_Al in wurtzite AlN, alone and with a neighbouring defect", "Capture at the (0/-1) level of Zr_Al in wurtzite AlN, alone and with a neighbouring defect"], "method": "Every value is calculated by DFT, and not measured, in our plane-wave PAW DFT code. Each is under its method's name: the screened hybrid HSE06; DD-r²SCAN, which is r²SCAN with a share of 1/ε∞ = 0.236 of unscreened exact exchange; the middle-range hybrid HISS; or plain r²SCAN, whose gap is too narrow. The cell has 160 sites, on r²SCAN's lattice, with one mean-value k-point and smooth cutoffs centred on 480 eV (HSE06 and HISS) and 510 eV (DD-r²SCAN and r²SCAN). Each charge's start came from a search of many sites, shapes and spins in r²SCAN and HSE06, on an earlier build. HSE06 relaxed those starts. To find two states that a downhill path joins, one charge's structure is then given the other charge and relaxed. Each method relaxed both states at those spins, and followed each along the line through the minima, with closed shells kept unpolarised. Lower electronic states were searched for at both minima's structures, and not at the other points. The points take a looser SCF tolerance than the default, which moved a test's energy by under 0.2 meV. Where the carrier leaves its orbital on the defect, the difference of the two curves is extended as a straight line. Levels have Kumagai and Oba's correction (Phys. Rev. B 89, 195205), and count from that method's own band edges. The ions beyond the cell are added, as a second vibration that a point charge displaces, to the relaxation energies, Huang–Rhys factors, light, barriers and cross-sections. Cross-sections follow Alkauskas, Yan and Van de Walle (Phys. Rev. B 90, 075202), on each method's anharmonic curves. All take HSE06's electron–phonon coupling with the bands within 26 meV of the edge, uncorrected for the cell's charge, and a point charge's Sommerfeld factor at HSE06's harmonic mean mass. That analysis is by our own code. There is no spin–orbit coupling, dispersion term, vibrational entropy or narrowing of the gap by vibrations.", "lab_check": {"result": "This kind missed most of the marks that were set before it was compared with measurements. Only its levels passed. The figures are HSE06's, mostly for Si, Ge and GaN, and no gate oxide or silicon nitride was checked.", "levels": "Passed in HSE06 and DD-r²SCAN, and missed in the other two. 55 of 57 were found, and missed by 0.13 eV on average (10% of the gap), and by up to 0.67. DD-r²SCAN's missed by 0.13, HISS's by 0.18 and r²SCAN's by 0.28. Differences within a host missed by 0.14 eV, which is 90% of their mean size, though those over 0.2 eV had the right sign in 93% of pairs. The only three in oxides (Ga₂O₃ and ZnO) were all about 0.4 eV too shallow (34 to 71% of their depth). HSE06's gaps of GaN and AlN are 8% too narrow, and the other hybrids' 5 to 16% too wide. Oxides' gaps may be further off.", "relaxation_energies": "Missed. 20 were too large by 0.17 eV on average (53% of the measured mean), as an offset and not a factor, and the other hybrids' were larger still. In GaN about 0.07 eV of that comes from how the measured ones are defined. Changes within a host were good to 28%, and those over 0.1 eV had the right sign in 96% of pairs. Ten phonon energies were 37% too low, largely as they leave out the ions beyond the cell.", "light": "Missed. All 16 energies were too low, by 0.45 eV on average (17%; DD-r²SCAN's missed by 12% and HISS's by 11%) and by up to 1.3 in ZnO, though changes over 0.2 eV within a host all had the right sign. Ten widths in GaN were within 11% on average, but their order was unreliable.", "cross_sections": "Missed badly. 30 of 44 got a value. The 16 that release under three times their relaxation energy were off by a median factor of 10, and by up to 10⁵. The other 14 were off by a median factor of about 6,000, and by up to 10¹⁰ or more, nearly all too low, as were all 7 at attractive centres.", "barriers": "Missed. The cross-sections' own had a value for only 11, which missed by 0.02 eV on average, or as much as their size. Of the 16 classical barriers on the curves, 8 were under 0.1 eV, and the rest were 0.12 to 2.3 eV. So a high barrier or a small cross-section here doesn't show that the real capture is slow."}, "known_error": "A random sample, of 69 levels of 25 defects, was repeated in HSE06 in a cell about twice as large, at one k-point. In gaps over 2 eV the levels moved by 0.3% of the gap on average, the relaxation energies by 1.5% of their mean and the barriers by 5% of theirs. In narrower gaps those were 1.3%, 7% and 27%, the last mostly in a few cases. Cross-sections typically moved under twofold, but at worst by over 10⁵ (in Ge). By the later, fuller set of those repeats, about one in nine distances between the minima, and one in seven Huang–Rhys factors, moved by 10% or more. Searching 26 crossings in all coordinates changed their barriers by about 20% of their mean, and lowered 5 by over 0.1 eV. In a small cell, VASP's HSE06 repeated 172 sums of the two relaxation energies to 0.3% of their mean in the wider gaps, and to 0.5% in the narrower. In one more it ended in another electronic state, and was 55% higher. A barrier that rests on an extended curve is rough. Searching 61 defects again, with three times the random moves, found a lower state at 7 of their 183 stable charges (4%).", "definitions": "Q is the mass-weighted distance along the straight line from the higher charge's minimum (x = 0) to the lower's (x = 1). A charge's relaxation energy is its energy at the other's structure above its own minimum. Its phonon energy is from the cell's curvature along Q about that minimum, and its Huang–Rhys factor counts the phonons in its relaxation. A barrier on the curves is the least classical energy at which the two states meet, with the carrier at its band's edge. Tunnelling or a crossing off the line can make a real activation energy far lower, and a repulsive centre's field adds to it. Marcus's is (released − λ)²/4λ, for the mean relaxation energy λ, where the two are within twofold. A capture is inverted if it releases more than the final charge's relaxation energy. Light's energies are vertical ones, between the level and that band's edge. They're given where they lie in the gap and both charges keep the carrier on the defect, and don't show that it glows. A width is at half height, for a Gaussian. It takes one vibration along the line for all those in the cell, and so is narrower than they would give wherever soft and stiff ones both take part. A cross-section is for direct capture by many phonons alone, into one final structure, and is the coefficient over √(3kT/m), with the density-of-states mass. It leaves out capture through excited or hydrogen-like states, other vibrations, Auger capture and light, so a real one can be far larger. The carrier is taken to be in its band, though many oxides trap holes by themselves. A host's atom between the sites, with an empty site beside it, has sometimes just swung aside by about 1 Å, with its bonds whole. A small v is a vacancy.", "band_gap_eV": {"HSE06": 5.59, "DD-r²SCAN": 6.65, "HISS": 6.62, "r²SCAN": 4.91}, "level_above_valence_band_eV": {"HSE06": 4.46, "DD-r²SCAN": 4.98, "HISS": 4.99, "r²SCAN": 3.87}, "distance_between_the_minima_u½Å": {"HSE06": 1.86, "DD-r²SCAN": 1.9, "HISS": 1.88, "r²SCAN": 1.83}, "longest_move_of_an_atom_Å": {"HSE06": 0.17, "DD-r²SCAN": 0.18, "HISS": 0.17, "r²SCAN": 0.17}, "part_of_each_relaxation_energy_from_ions_beyond_the_cell_eV": 0.2, "states": [{"charge": 0, "net_spin_μB": 0, "structure_in_HSE06": "One Ge lies on a 4-fold site of Al, with 3 N at 1.95 to 1.97 Å. One Zr lies on a 4-fold site of Al, with 4 N at 2.00 to 2.13 Å. Those two atoms are 2.79 Å apart. Of the host's other atoms, these have drawn together: Al–N from 3.08 to 2.01 Å.", "relaxation_energy_eV": {"HSE06": 0.73, "DD-r²SCAN": 0.77, "HISS": 0.78, "r²SCAN": 0.72}, "phonon_energy_meV": {"HSE06": 36, "DD-r²SCAN": 37, "HISS": 37, "r²SCAN": 36}, "Huang_Rhys_factor": {"HSE06": 17.0, "DD-r²SCAN": 17.0, "HISS": 17.0, "r²SCAN": 16.0}}, {"charge": -1, "net_spin_μB": 1, "structure_in_HSE06": "One Ge lies on a 4-fold site of Al, with 3 N at 1.98 to 2.00 Å and 1 Zr at 2.60 Å. One Zr lies 0.35 Å from a 4-fold site of Al, with 5 N at 2.01 to 2.95 Å and 1 Ge at 2.60 Å. Those two atoms are 2.60 Å apart. Of the host's other atoms, these have drawn together: Al–N from 3.08 to 1.97 Å.", "relaxation_energy_eV": {"HSE06": 0.75, "DD-r²SCAN": 0.8, "HISS": 0.81, "r²SCAN": 0.74}, "phonon_energy_meV": {"HSE06": 38, "DD-r²SCAN": 38, "HISS": 39, "r²SCAN": 38}, "Huang_Rhys_factor": {"HSE06": 17.0, "DD-r²SCAN": 17.0, "HISS": 17.0, "r²SCAN": 16.0}}], "electron_capture": {"reaction": "Ge_Al–Zr_Al(0) + e⁻ → Ge_Al–Zr_Al(-1)", "centre": "neutral", "energy_released_eV": {"HSE06": 1.14, "DD-r²SCAN": 1.67, "HISS": 1.62, "r²SCAN": 1.04}, "barrier_on_the_curves_eV": {"HSE06": 0.05, "r²SCAN": 0.03}, "Marcus's_barrier_eV": {"HSE06": 0.05, "DD-r²SCAN": 0.25, "HISS": 0.22, "r²SCAN": 0.03}, "emitted_light_eV": {"HSE06": 0.38, "DD-r²SCAN": 0.87, "HISS": 0.82, "r²SCAN": 0.3}, "its_width_at_0_K_eV": {"DD-r²SCAN": 0.5, "HISS": 0.5}, "absorbed_light_that_frees_the_carrier_eV": {"HSE06": 1.87, "DD-r²SCAN": 2.44, "HISS": 2.4, "r²SCAN": 1.76}, "doubts_on_the_cross_section": "The coupling along the line is very weak, as it is where symmetry forbids it, so other vibrations, or a band just past the edge, may carry the capture.", "direct_multiphonon_cross_section_at_300_K_cm²": {"HSE06": 2.6e-19, "DD-r²SCAN": 5.9e-21, "HISS": 1e-20, "r²SCAN": 3.9e-19}, "its_range_among_the_hybrids_in_decades": 1.6, "in_HSE06": {"coupling_eV_per_u½Å": 0.0004, "coupling_taken_at": "Ge_Al–Zr_Al(-1)", "Sommerfeld_factor_at_300_K": 1.0, "coefficient_at_300_K_cm³_per_s": 5.6e-12, "cross_section_cm²": {"150 K": 3e-19, "450 K": 2.6e-19}, "its_activation_energy_near_300_K_eV": 0.0}}, "hole_capture": {"reaction": "Ge_Al–Zr_Al(-1) + h⁺ → Ge_Al–Zr_Al(0)", "centre": "attractive", "energy_released_eV": {"HSE06": 4.46, "DD-r²SCAN": 4.98, "HISS": 4.99, "r²SCAN": 3.87}, "barrier_on_the_curves_eV": {"HSE06": "over 2.5", "DD-r²SCAN": "over 2.5", "HISS": "over 2.5", "r²SCAN": "over 2.5"}, "Marcus's_barrier_eV": {"HSE06": "over 2.5", "DD-r²SCAN": "over 2.5", "HISS": "over 2.5", "r²SCAN": "over 2.5"}, "emitted_light_eV": {"HSE06": 3.72, "DD-r²SCAN": 4.21, "HISS": 4.21, "r²SCAN": 3.15}, "its_width_at_0_K_eV": {"HSE06": 0.48, "DD-r²SCAN": 0.48, "HISS": 0.49, "r²SCAN": 0.47}, "absorbed_light_that_frees_the_carrier_eV": {"HSE06": 5.21, "DD-r²SCAN": 5.78, "HISS": 5.8, "r²SCAN": 4.61}, "doubts_on_the_cross_section": "In HSE06 the capture releases over three times its relaxation energy, where one vibration gives far too little, and other routes usually take over. The coupling along the line is very weak, as it is where symmetry forbids it, so other vibrations, or a band just past the edge, may carry the capture. An attractive centre often captures much faster through its hydrogen-like states.", "direct_multiphonon_cross_section_at_300_K_cm²": {"HSE06": "under 1e-24", "DD-r²SCAN": "under 1e-24", "HISS": "under 1e-24", "r²SCAN": "under 1e-24"}, "in_HSE06": {"coupling_eV_per_u½Å": 0.0012, "coupling_taken_at": "Ge_Al–Zr_Al(0)", "Sommerfeld_factor_at_300_K": 16.0}}, "agreement_between_methods": {"the_level_lies": {"in the gap's upper half": "HSE06, DD-r²SCAN, HISS and r²SCAN"}, "the_lower_barrier_on_the_curves_is": {"the electron's": "HSE06, DD-r²SCAN, HISS and r²SCAN"}, "the_electron's_capture_is": {"inverted": "HSE06, DD-r²SCAN, HISS and r²SCAN"}, "the_hole's_capture_is": {"inverted": "HSE06, DD-r²SCAN, HISS and r²SCAN"}, "range_of_λ_among_the_hybrids_as_percent_of_its_mean": 6}, "atoms_in_HSE06": {"orbital_that_takes_the_carrier": "By Löwdin's projections at x = 0.5 and one k-point, which can make like atoms differ, it has 58% on Zr1 (mostly d) and 9% on Ge1 (mostly p), and 1% on the half of the atoms that is furthest from the defect.", "bonds_and_near_distances_that_change_most_Å_from_0_to_-1": ["Ge1–Zr1 2.788 → 2.602", "N3–Zr1 3.128 → 2.949", "N7–Zr1 2.133 → 2.285", "N6–Zr1 2.069 → 2.134", "N5–Zr1 2.065 → 2.130", "Al1–N6 1.894 → 1.852"], "columns": "atom | place at x = 0, in Å from the defect's middle | move to x = 1, in Å | moments at x = 0 and 1, in μB | Bader charges likewise", "nearest_atoms": ["Ge1 | -0.66 0.38 -1.17 | -0.02 0.01 0.03 | 0.00 0.12 | 1.10 0.95", "Zr1 | 0.66 -0.38 1.17 | -0.07 0.04 -0.15 | 0.00 0.47 | 2.31 2.01", "N1 | -2.30 -0.44 -1.83 | -0.03 0.01 -0.02 | 0.00 0.02 | -2.24 -2.26", "N2 | -0.77 2.21 -1.83 | -0.02 0.02 -0.02 | 0.00 0.02 | -2.24 -2.26", "N3 | 0.91 -0.53 -1.95 | 0.01 -0.01 0.04 | 0.00 0.03 | -2.27 -2.28", "N4 | -1.03 0.60 1.61 | -0.04 0.02 0.02 | 0.00 0.01 | -2.24 -2.27", "N5 | 2.43 0.54 0.63 | 0.06 0.00 0.01 | 0.00 0.03 | -2.29 -2.35", "N6 | 0.75 -2.38 0.62 | 0.03 -0.06 0.01 | 0.00 0.03 | -2.29 -2.35", "N7 | 0.82 -0.48 3.29 | -0.01 0.01 -0.01 | 0.00 0.01 | -2.30 -2.36", "Al1 | 2.34 -3.17 1.28 | 0.01 0.00 0.01 | 0.00 0.01 | 2.48 2.48"]}, "curves_in_HSE06": {"columns": "x | Q in u½Å | the cell's energy in eV above its own minimum, of Ge_Al–Zr_Al(0) | of Ge_Al–Zr_Al(-1). Brackets mark a point that the curve leaves out, as one charge's electrons are changing their state there or before it, and a dash one that wasn't obtained.", "points": ["-2.13 | -3.95 | 2.620 | –", "-1.59 | -2.94 | 1.413 | –", "-1.05 | -1.95 | 0.607 | (2.170)", "-0.51 | -0.95 | 0.142 | 1.240", "0.00 | 0.00 | 0.000 | 0.555", "0.25 | 0.46 | 0.033 | 0.316", "0.50 | 0.93 | 0.133 | 0.142", "0.75 | 1.39 | 0.299 | 0.036", "1.00 | 1.86 | 0.533 | 0.000", "1.49 | 2.77 | 1.200 | 0.147", "1.99 | 3.70 | 2.164 | 0.613", "2.48 | 4.61 | 3.422 | 1.415", "2.98 | 5.53 | 5.047 | 2.619"]}, "host_crystal": {"primitive_cell_Å": ["3.1071 0.0000 0.0000", "-1.5536 2.6908 0.0000", "0.0000 0.0000 4.9789"], "supercell_matrix": [[-4, 0, 0], [1, -2, 2], [2, 5, 0]], "nearest_image_Å": 12.4, "means_over_directions_in_r²SCAN": {"optical_permittivity": 4.24, "static_permittivity": 8.23, "mean_longitudinal_optical_phonon_meV": 113}, "masses_of_one_band_and_valley_in_HSE06": {"electron": {"density_of_states": 0.3, "harmonic_mean": 0.3}, "hole": {"density_of_states": 1.6, "harmonic_mean": 0.64}}}, "run_times": ["HSE06 relaxation and search for lower electronic states in our DFT code, 3 runs (160 atoms): 17 to 28 s each on one H100.", "HSE06 in our DFT code: both charges' relaxations, the points of both curves, and the searches for lower electronic states (160 atoms): 118 s on one H100.", "HSE06 relaxation of the perfect supercell, and band edges in the primitive cell, in our DFT code (160 atoms): 16 s on one H200.", "HSE06 electron–phonon couplings with the band edges in our DFT code (160 atoms): 79 s on one H100.", "DD-r²SCAN in our DFT code: both charges' relaxations, the points of both curves, and the searches for lower electronic states (160 atoms): 225 s on one H100.", "DD-r²SCAN relaxation of the perfect supercell, and band edges in the primitive cell, in our DFT code (160 atoms): 17 s on one H200.", "HISS in our DFT code: both charges' relaxations, the points of both curves, and the searches for lower electronic states (160 atoms): 237 s on one H100.", "HISS relaxation of the perfect supercell, and band edges in the primitive cell, in our DFT code (160 atoms): 34 s on one H200.", "r²SCAN in our DFT code: both charges' relaxations, the points of both curves, and the searches for lower electronic states (160 atoms): 531 s on 32 vCPUs (Intel Xeon 6975P-C).", "r²SCAN relaxation of the perfect supercell, and band edges in the primitive cell, in our DFT code (160 atoms): 12 s on one H200."]}